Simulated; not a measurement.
{"formula": "BiInS3", "space_group": "P2_1/m", "property": "self-trapping of a carrier as a small polaron", "of": {"carrier": "electron"}, "method": {"name": "r²SCAN+rVV10 supercell at one k-point, searched from several distortions in PBEsol, with the carrier's self-interaction avoided by taking its energy from an orbital of the distorted, neutral cell and its forces from a run with a twentieth of it", "program": "VASP 6.6.1, with our DFT code for the permittivities", "known_error": "In 34 cases in oxides and halides, of which only three were free holes, it agreed with measurement on whether a carrier traps itself."}, "notes": ["A starting distortion around a single atom was calculated for In and Bi, and for no other element.", "Only a few of the crystal's bonds and sites were distorted, so a trap elsewhere isn't ruled out.", "The values leave out spin–orbit coupling.", "The remaining notes are on the crystal's structure and ground state.", "Without spin–orbit coupling, the gap in r²SCAN+rVV10 of a compound of Pb, Bi or Po can be far wider than the real one, as it is in PbTe and Bi₂Te₃.", "With spin–orbit coupling a gap in r²SCAN+rVV10 is usually too narrow, so it needn't be nearer the real one than the gap without."], "caution": "The crystal's structure or ground state is in some doubt; see the notes after the results.", "values": {"trapping_energy_eV": 0.0}, "structure": {"cell": {"a": 6.535, "b": 3.887, "c": 9.791, "beta": 92.66}, "sites": [["Bi", "2e", 0.1092, 0.25, 0.3512], ["In", "2e", 0.7436, 0.25, 0.9946], ["S", "2e", 0.0713, 0.25, 0.851], ["S", "2e", 0.4269, 0.25, 0.1474], ["S", "2e", 0.748, 0.25, 0.4799]], "relaxed_in": "r²SCAN+rVV10", "starting_structure": "a calculated one from the Materials Project"}, "ground_state": {"method": "r²SCAN+rVV10", "program": "our DFT code", "energy_above_hull_meV_per_atom": 29, "magnetic_order": "none"}, "notes_on_the_results": {"notes": ["The supercell has 50 atoms, and its images lie 10.2 Å apart. In that cell, at one mean-value k-point, away from Γ, VASP relaxed five starting distortions with PBEsol, in which none bound the electron, and then the likeliest of them with r²SCAN+rVV10. In r²SCAN+rVV10, at that k-point, the undistorted cell's lowest empty orbital is 34% on S, 33% on In and 33% on Bi, counting only what lies within spheres about the atoms, which would miss much of it if it is s-like.", "No self-trapped electron was found. From the likeliest starting structure it spread too far to count as localised in both functionals, even when the forces that it exerts on the atoms were artificially increased. So the trapping energy is given as 0. A large polaron, wider than the cell, isn't ruled out.", "The remaining notes are on the crystal's structure and ground state.", "The crystal lies 29 meV per atom above another structure of this formula, one built by analogy with a form of InSbS₃, in space group Pnma."]}, "run_times": {"this_property": ["Our DFT code, r²SCAN single point, 2 runs (10 atoms): 7 s (36 k-points) and 39 s (150 k-points) on 4 vCPUs.", "Our DFT code, r²SCAN single point with band energies (10 atoms, 36 k-points, bands at 102 k-points): 7 s on 16 vCPUs (Intel Xeon).", "Our DFT code, r²SCAN single point with band energies, 3 runs (10 atoms, 36 k-points): from 11 s (bands at 35 k-points) to 15 s (bands at 46 k-points) on 4 vCPUs (Intel Xeon), summing to 40 s.", "Our DFT code, r²SCAN DFPT Γ-point phonons, permittivity and Born charges with their ground state (10 atoms, 60 k-points, further k-points of its own for the field's response): 84 s on 4 vCPUs (AMD EPYC 9R45).", "pydefect, finite-size charge corrections, 2 runs: 3 s each on 4 vCPUs (AMD EPYC)."]}}